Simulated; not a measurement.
{"reaction": "[Cd(C₂O₄)(H₂O)₄] ⇌ [Cd(C₂O₄)(OH)(H₂O)₃]⁻ + H⁺", "what": "Loss of a proton from Cd(II) with 1 × oxalate, at a net charge of 0", "ligand": {"name": "oxalate", "as_a_neutral_molecule": "C₂H₂O₄", "SMILES_without_its_movable_protons,_and_with_its_donors_numbered": "[O-:1]C(=[O:2])C([O-:3])=[O:4]"}, "about": "An equilibrium in water at 25 °C and infinite dilution, of the sort that decides what wet etches, cleans and polishes dissolve and keep in solution. A complex here has one central atom, and is given in its lowest form found, with whatever number of bound waters that has. Ions and ligands are crossed to fill series, so many of these species would really precipitate, polymerise or react further, or form too slowly to be seen, and none of that is considered.", "series": ["Loss of a proton from M(II) with 1 × oxalate, at a net charge of 0", "Loss of a proton from Cd(II) with 1 × L, at a net charge of 0", "Loss of a proton from Cd(II) with n × oxalate, at a net charge of +2 − 2n", "Loss of a proton from Cd(II) with 1 × oxalate, at a net charge of q"], "method": {"solvent": "There are two models of the water, both inside a continuum. The fuller one gives each solute 12 explicit outer waters, beyond any that are bound to its centre. The other has no outer waters. The continuum has no hydrogen bonds, and hydrates small or highly charged ions too weakly, so without outer waters a reaction that neutralises charge is often too favourable by many powers of ten.", "structures": "The learned potential OrbMol-v2, with a cheap continuum and corrections from DFT, searched the number of bound waters, the donors, the protons' places, the shape and the conformation. The lowest forms were then relaxed in B3LYP-D4 by PySCF, in C-PCM water with SMD's radii, with def2-SVP on H to F, def2-TZVP on heavier atoms (less the main groups' f functions), and diffuse functions on N, chalcogens and halogens. They were ranked by their free energy in ωB97M-V, the main method, less 8 kJ/mol for each bound water, which is our estimate of its gain from outer waters. The lowest was given outer waters, as were any close second and any likely form with one or two more bound waters, which may last only among outer ones. The lowest of those was then taken, by that method and the potential's vibrations, or by DFT's own where those were in doubt. It's used in every method. The model with no outer waters uses the form from which that cluster was begun, which needn't be its own lowest. Except under its clusters, a species is described below as it is with no outer waters.", "outer_waters": "The learned potential searched about 250 arrangements of the outer waters on that form, and B3LYP-D4 relaxed the whole of the likeliest cluster in which the solute keeps its protons and ligands. Its vibrations are from one-sided differences of DFT's forces, less the potential's estimate of their anharmonic error. A solute X has the chemical potential of X(H₂O)₁₂, less that of (H₂O)₁₂ at a twelfth of the liquid's concentration. One minimum so stands for the liquid's many arrangements. Bound waters may come off as it relaxes, which leaves more than 12 outer ones, and those further ones are subtracted at water's own chemical potential. The solute's conformation isn't searched again among the waters, so it may keep an inner hydrogen bond that they would really open. A free ligand, or an ion with only water's ligands, usually has the mean of two or three independent searches. Any CCSD(T) value with outer waters is ωB97M-V's, plus what CCSD(T) changes in the reaction without them, in which each proton is for this counted as H₃O⁺ less H₂O. There is none if a species has another form among the waters.", "free_energies": "All methods share the terms for nuclear motion: a rigid rotor with B3LYP-D4's unscaled harmonic vibrations, from differences of its forces, with Grimme's free-rotor entropy for modes under about 100 cm⁻¹. Small imaginary wavenumbers, which waters' nearly free turns often give, count as real. The terms include the spin's multiplicity and the symmetry number, which for a complex and its clusters is that of its donors on the nearest ideal polyhedron, halved if it's chiral and its ligand isn't. A linear complex has the whole molecule's, if that is larger. Other forms, conformers and orbital degeneracy aren't counted. Solutes are at 1 mol/L, and water is the pure liquid.", "energies": "Final energies are single points by PySCF, in the def2-TZVPD basis with density fitting, in SMD's continuum of water at 25 °C, with SMD18's radii for Br and I and at least 2 Å for each metal. Elements past Kr have def2's scalar-relativistic core potentials, and there is no other relativity, no spin–orbit coupling and no counterpoise correction. The second continuum is C-PCM, with 1.2 times the van der Waals radii (1.32 Å for H, and at least 2.4 Å for metals) and no surface tensions. The values in a vacuum are on the same structures. There most ions with two or more negative charges don't bind their last electrons, which only the basis holds in. CCSD(T) is a composite estimate of its basis limit in a vacuum, with ωB97M-V's solvation energy added: Hartree–Fock in quadruple zeta, MP2's correlation extrapolated from triple and quadruple zeta (both by PySCF), and Psi4's DLPNO-CCSD(T) less its local MP2 in triple zeta, with its normal cut-offs, but for a tight one on pairs and looser ones on triples. The bases are jun-cc-pV(n+d)Z for H, B to F and Al to Cl, cc-pwCVnZ for the d block, and aug-cc-pwCVnZ less its highest diffuse shell for the heavier p block, with core potentials from Cu on. The d block's outer cores and the heavier p block's d shells are correlated, and other cores are frozen. On 14 small reactions of ours, the local approximation was 0.014 eV (0.6% of their mean size) from canonical CCSD(T) on average, and at most 0.04 eV (3%), and bound every complex a little too weakly.", "water": "With outer waters, a water molecule's chemical potential is the step from (H₂O)₁₂ to (H₂O)₁₃, by the means of about 16 searches of each. Without them, it's that of one molecule in the continuum, at 55.34 mol/L.", "protons": "With outer waters, the proton's chemical potential is calculated, as the step from (H₂O)₁₂ to H⁺(H₂O)₁₂. Without them it isn't calculated: its hydration free energy is −1112.5 kJ/mol, which Tissandier and colleagues derived from measurements (as given by Kelly, Cramer and Truhlar, J. Phys. Chem. B 111, 408).", "properties": "Charges, spins and Wiberg's bond orders are of ωB97M-V's orbitals in SMD, in intrinsic atomic orbitals that are built on the free atoms' Hartree–Fock orbitals. The frontier levels are that calculation's too, where the lowest empty one is often a diffuse state, and the dipole is about the centre of mass.", "tests": "Of 464 species that were searched again with twice the starts, 13 came out over 14 kJ/mol lower with outer waters, which is 2.5 powers of ten in a constant, and 13 as much higher. The largest fall was 25 kJ/mol. Of 925 searches of outer waters on ions that had several, 1 ended over 25 kJ/mol above their middle one, or the lower of two. Such a stray is left out, but wouldn't be noticed in a complex with a ligand, which nearly always has only one. In 189 reactions with no outer waters, ωB97M-V/def2-QZVPPD was 2.9 kJ/mol from the main method on average (4.2% of their free energies' mean size). In 189 reactions with no outer waters, ωB97M-V by Psi4 was 0.9 kJ/mol from the main method on average (1.3% of their free energies' mean size).", "runs": "The runs below include those on rival forms, whose warnings needn't apply to the forms that are used."}, "results": [{"model": "with 12 outer waters", "equation": "[Cd(C₂O₄)(H₂O)₄] ⇌ [Cd(C₂O₄)(OH)(H₂O)₃]⁻ + H⁺", "known_error": "Against 183 pKa values of complexes and oxoacids that were measured, or follow from measured constants, ωB97M-V's values with 12 outer waters were 1.6 powers of ten off on average (26% of their mean size), with a mean error of −0.3. The other methods' average misses were: PBE0-D3(BJ) 2.2, r²SCAN-D4 2.6, CCSD(T) 2.1 (on 81). Between like-charged cases that differ only in the ion or the ligand, the 1548 changes were off by 55% of their measured mean size, and 90% of the 1221 of a power of ten or more had the right sign. Within one oxidation state, the 563 changes were off by 80% of their measured mean size, and 85% of the 362 of a power of ten or more had the right sign. The check of ωB97M-V, whose marks were 2 powers of ten, 50% and 85%, was missed. For the 50 with this case's charges, the mean error was −1.0, with a standard deviation of 2.2. For the 7 with this ion, the mean error was −0.4, with a standard deviation of 1.8. Too few have this ligand to give an error for those.", "scatter": "Independent searches of one solute's outer waters scatter by about 6 kJ/mol, which here is a standard deviation of about 1.4 in the value.", "pKa": {"ωB97M-V": 10.2, "PBE0-D3(BJ)": 10.1, "r²SCAN-D4": 8.9}, "agreement": "The 3 methods agree in sign, and span 1.3, or 13% of ωB97M-V's value. They share the structures and the model of the water, whose errors aren't in that spread."}, {"model": "with no outer waters", "equation": "[Cd(C₂O₄)(H₂O)₄] ⇌ [Cd(C₂O₄)(OH)(H₂O)₂]⁻ + H₂O + H⁺", "known_error": "Against 184 pKa values of complexes and oxoacids that were measured, or follow from measured constants, ωB97M-V's values with no outer waters were 3.7 powers of ten off on average (61% of their mean size), with a mean error of −1.6. The other methods' average misses were: PBE0-D3(BJ) 3.7, r²SCAN-D4 3.6, LC-ωPBE-D3(BJ) 3.8, CCSD(T) 4.3 (on 98). Between like-charged cases that differ only in the ion or the ligand, the 1583 changes were off by 91% of their measured mean size, and 87% of the 1256 of a power of ten or more had the right sign. Within one oxidation state, the 564 changes were off by 118% of their measured mean size, and 85% of the 363 of a power of ten or more had the right sign. The check of ωB97M-V, whose marks were 2 powers of ten, 50% and 85%, was missed. For the 51 with this case's charges, the mean error was −1.4, with a standard deviation of 3.9. For the 7 with this ion, the mean error was +0.0, with a standard deviation of 1.5. Too few have this ligand to give an error for those.", "pKa": {"ωB97M-V": 9.2, "PBE0-D3(BJ)": 11.2, "r²SCAN-D4": 10.8, "LC-ωPBE-D3(BJ)": 11.3, "CCSD(T)": 10.7}, "agreement": "The 5 methods agree in sign, and span 2.1, or 23% of ωB97M-V's value. They share the structures and the model of the water, whose errors aren't in that spread.", "in_another_continuum": {"ωB97M-V in C-PCM": 9.4}}], "free_energy's_parts_kJ_per_mol": {"ωB97M-V energy in a vacuum": 1346.2, "ωB97M-V SMD solvation": -95.7, "the protons' cited hydration": -1112.5, "B3LYP-D4 nuclear motion, with spin and symmetry": -85.2, "total with no outer waters": 52.7, "ωB97M-V change to the model with outer waters": 5.8, "total with 12 outer waters": 58.5}, "species": [{"species": "[Cd(C₂O₄)(H₂O)₄]", "spin": "singlet", "coordination_number": 6, "shape": "octahedral", "opposite_each_other": ["H₂O and H₂O", "H₂O and carboxyl O of C₂O₄", "H₂O and carboxyl O of C₂O₄"], "bonds_to_the_centre": [{"donor": "carboxyl O of C₂O₄", "B3LYP-D4_lengths_Å": [2.272, 2.274], "ωB97M-V_bond_orders": [0.12, 0.12]}, {"donor": "H₂O", "B3LYP-D4_lengths_Å": [2.342, 2.345, 2.376, 2.377], "ωB97M-V_bond_orders": [0.1, 0.1, 0.09, 0.09]}], "ωB97M-V_charges_e": {"Cd": 1.59, "C₂O₄": -1.83, "H₂O, on average": 0.06}, "most_positive_proton": {"on": "O", "ωB97M-V_charge_e": 0.432, "B3LYP-D4_bond_length_Å": 0.971}, "ωB97M-V_levels_eV": {"highest filled": -9.617, "lowest empty": 0.412}, "ωB97M-V_dipole_D": 26.51, "ωB97M-V_SMD_solvation_energy_kJ_per_mol": -345.0, "CCSD_T1_diagnostic": 0.0144, "B3LYP-D4_zero_point_energy_kJ_per_mol": 318.8, "symmetry_number": 2, "searched": {"relaxations by the learned potential": 660, "constitutions ranked by DFT": 83, "forms that DFT began to relax": 16}, "other_forms": [{"form": "[Cd(C₂O₄)(H₂O)₅]", "spin": "singlet", "shape": "pentagonal bipyramidal", "donors": {"carboxyl O of C₂O₄": 2, "H₂O": 5}, "free_energy_above_it_with_no_outer_waters_kJ_per_mol": {"ωB97M-V": 3.5, "PBE0-D3(BJ)": 8.7, "r²SCAN-D4": 1.3, "LC-ωPBE-D3(BJ)": 10.5}}, {"form": "[Cd(C₂O₄)(H₂O)₃]", "spin": "singlet", "shape": "trigonal bipyramidal", "donors": {"carboxyl O of C₂O₄": 2, "H₂O": 3}, "free_energy_above_it_with_no_outer_waters_kJ_per_mol": {"ωB97M-V": 5.8, "PBE0-D3(BJ)": 2.6, "r²SCAN-D4": 8.8, "LC-ωPBE-D3(BJ)": 1.4}}], "B3LYP-D4_harmonic_wavenumbers_cm⁻¹": "34 37 38 52 64 73 75 88 91 102 105 117 142 149 182 190 222 256 260 290 352 394 407 411 419 488 490 494 496 513 523 570 769 858 888 1331 1438 1573 1576 1577 1578 1634 1639 3749 3752 3752 3752 3824 3826 3827 3828", "B3LYP-D4_atoms_Å": "Cd 0.000 0.000 0.000; O 0.788 -2.113 -0.278; C 2.051 -2.227 -0.402; O 2.660 -3.297 -0.562; C 2.900 -0.894 -0.349; O 2.258 0.195 -0.189; O 4.133 -0.985 -0.466; O -0.456 2.274 0.345; O -2.257 -0.622 0.068; O -0.464 0.437 -2.289; O -0.015 -0.188 2.369; H -0.688 2.715 -0.489; H 0.322 2.755 0.675; H -2.507 -0.953 0.947; H -2.849 0.131 -0.094; H 0.336 0.742 -2.747; H -0.719 -0.378 -2.752; H 0.875 -0.382 2.707; H -0.269 0.645 2.798", "forms_compared_with_outer_waters": {"about": "Each is from its own search, and as DFT left it. Their free energies are by ωB97M-V and the learned potential's vibrations, and are unsure by about 10 kJ/mol. ", "forms": [{"form": "[Cd(C₂O₄)(H₂O)₄]", "spin": "singlet", "shape": "octahedral", "donors": {"carboxyl O of C₂O₄": 2, "H₂O": 4}, "free_energy_kJ_per_mol": 0}, {"form": "[Cd(C₂O₄)(H₂O)₅]", "spin": "singlet", "shape": "capped trigonal prismatic", "donors": {"carboxyl O of C₂O₄": 2, "H₂O": 5}, "free_energy_kJ_per_mol": 12}]}, "its_clusters_with_outer_waters": [{"hydrogen_bonds_given_to_the_outer_waters": 8, "hydrogen_bonds_taken_from_them": 6, "ωB97M-V_charge_on_them_e": 0.14, "B3LYP-D4_bonds_to_the_centre_Å": {"carboxyl O of C₂O₄": [2.297, 2.325], "H₂O": [2.31, 2.35, 2.356, 2.363]}, "ωB97M-V_chemical_potential_less_that_with_no_outer_waters_kJ_per_mol": -24.0}], "the_first_cluster's_B3LYP-D4_atoms_Å": "Cd 0.000 0.000 0.000; O 0.457 -2.248 -0.131; C 1.523 -2.582 -0.741; O 1.841 -3.743 -1.052; C 2.495 -1.410 -1.128; O 2.194 -0.254 -0.727; O 3.501 -1.690 -1.821; O 0.352 2.272 0.226; O -2.282 0.168 0.559; O -0.686 0.058 -2.247; O 0.314 -0.043 2.342; H 0.211 2.756 -0.630; H -0.326 2.575 0.866; H -2.665 -0.717 0.784; H -2.753 0.501 -0.245; H 0.002 0.456 -2.839; H -0.898 -0.844 -2.607; H -0.171 -0.841 2.684; H -0.209 0.724 2.646; O -1.358 -2.392 -3.169; H -2.167 -2.361 -3.701; H -1.596 -2.910 -2.361; O -3.050 -2.349 1.242; H -3.962 -2.618 1.428; H -2.717 -2.949 0.526; O -1.742 -3.632 -0.741; H -0.936 -3.124 -0.458; H -1.400 -4.553 -0.760; O -1.520 2.168 2.296; H -2.161 2.685 2.806; H -2.039 1.509 1.782; O 1.156 1.340 -3.764; H 2.088 0.979 -3.753; H 0.921 1.427 -4.700; O 0.004 -5.809 -0.854; H 0.154 -6.285 -0.024; H 0.687 -5.093 -0.865; O 3.612 -3.472 -3.894; H 2.822 -4.034 -3.906; H 3.518 -2.920 -3.079; O 3.775 -1.536 -5.832; H 2.970 -1.542 -6.371; H 3.668 -2.293 -5.202; O 0.208 3.430 -2.210; H -0.694 3.577 -2.535; H 0.576 2.725 -2.794; O 3.655 0.329 -3.766; H 3.706 -0.250 -4.563; H 3.699 -0.308 -3.018; O -1.025 -2.268 3.116; H -1.809 -2.335 2.520; H -1.388 -2.240 4.014; O -3.138 1.170 -1.829; H -3.107 2.138 -1.810; H -2.240 0.886 -2.130"}, {"species": "[Cd(C₂O₄)(OH)(H₂O)₂]⁻", "spin": "singlet", "coordination_number": 5, "shape": "distorted trigonal bipyramidal", "opposite_each_other": ["H₂O and carboxyl O of C₂O₄"], "bonds_to_the_centre": [{"donor": "carboxyl O of C₂O₄", "B3LYP-D4_lengths_Å": [2.254, 2.303], "ωB97M-V_bond_orders": [0.13, 0.11]}, {"donor": "OH", "B3LYP-D4_lengths_Å": [2.122], "ωB97M-V_bond_orders": [0.27]}, {"donor": "H₂O", "B3LYP-D4_lengths_Å": [2.376, 2.424], "ωB97M-V_bond_orders": [0.08, 0.08]}], "ωB97M-V_charges_e": {"Cd": 1.56, "C₂O₄": -1.84, "H₂O, on average": 0.05, "OH": -0.82}, "most_positive_proton": {"on": "O", "ωB97M-V_charge_e": 0.43, "B3LYP-D4_bond_length_Å": 0.971}, "ωB97M-V_levels_eV": {"highest filled": -9.545, "lowest empty": 0.559}, "ωB97M-V_dipole_D": 20.33, "ωB97M-V_SMD_solvation_energy_kJ_per_mol": -410.0, "CCSD_T1_diagnostic": 0.0158, "B3LYP-D4_zero_point_energy_kJ_per_mol": 221.1, "symmetry_number": 0.5, "searched": {"relaxations by the learned potential": 220, "constitutions ranked by DFT": 32, "forms that DFT began to relax": 9}, "other_forms": [{"form": "[Cd(C₂O₄)(OH)(H₂O)]⁻", "spin": "singlet", "shape": "tetrahedral", "donors": {"carboxyl O of C₂O₄": 2, "H₂O": 1, "OH": 1}, "free_energy_above_it_with_no_outer_waters_kJ_per_mol": {"ωB97M-V": 2.9, "PBE0-D3(BJ)": -1.2, "r²SCAN-D4": 4.6, "LC-ωPBE-D3(BJ)": -1.6}}, {"form": "[Cd(C₂O₄)(OH)(H₂O)₃]⁻", "spin": "singlet", "shape": "trigonal bipyramidal", "donors": {"carboxyl O of C₂O₄": 1, "H₂O": 3, "OH": 1}, "free_energy_above_it_with_no_outer_waters_kJ_per_mol": {"ωB97M-V": 29.9, "PBE0-D3(BJ)": 26.0, "r²SCAN-D4": 24.3, "LC-ωPBE-D3(BJ)": 33.8}}], "B3LYP-D4_harmonic_wavenumbers_cm⁻¹": "21 37 48 60 63 66 74 78 89 99 106 177 192 226 250 351 362 387 432 443 486 490 497 571 680 770 859 890 1333 1442 1571 1576 1633 1639 3752 3753 3804 3830 3830", "B3LYP-D4_atoms_Å": "Cd 0.000 0.000 0.000; O -0.065 -1.942 1.236; C -1.123 -2.129 1.916; O -1.341 -3.104 2.656; C -2.244 -1.022 1.803; O -2.000 -0.031 1.039; O -3.288 -1.176 2.457; O -0.541 2.332 -0.379; O 1.449 0.893 1.658; O 0.966 -0.399 -1.847; H -1.492 2.479 -0.246; H 1.986 0.195 2.067; H 0.910 0.403 -2.387; H 2.092 1.521 1.290; H -0.380 2.578 -1.304", "forms_compared_with_outer_waters": {"about": "Each is from its own search, and as DFT left it. Their free energies are by ωB97M-V and the learned potential's vibrations, and are unsure by about 10 kJ/mol. ", "forms": [{"form": "[Cd(C₂O₄)(OH)(H₂O)₃]⁻", "spin": "singlet", "shape": "octahedral", "donors": {"carboxyl O of C₂O₄": 2, "H₂O": 3, "OH": 1}, "free_energy_kJ_per_mol": 0}, {"form": "[Cd(C₂O₄)(OH)(H₂O)₂]⁻", "spin": "singlet", "shape": "square pyramidal", "donors": {"carboxyl O of C₂O₄": 2, "H₂O": 2, "OH": 1}, "free_energy_kJ_per_mol": 17}]}, "its_clusters_with_outer_waters": [{"its_form_in_this_cluster": {"form": "[Cd(C₂O₄)(OH)(H₂O)₃]⁻", "spin": "singlet", "shape": "octahedral", "donors": {"carboxyl O of C₂O₄": 2, "H₂O": 3, "OH": 1}}, "hydrogen_bonds_given_to_the_outer_waters": 7, "hydrogen_bonds_taken_from_them": 8, "ωB97M-V_charge_on_them_e": -0.2, "B3LYP-D4_bonds_to_the_centre_Å": {"carboxyl O of C₂O₄": [2.31, 2.367], "OH": [2.182], "H₂O": [2.372, 2.432, 2.453]}, "ωB97M-V_chemical_potential_less_that_with_no_outer_waters_kJ_per_mol": -34.2}], "the_first_cluster's_B3LYP-D4_atoms_Å": "Cd 0.000 0.000 0.000; O 0.139 -1.922 1.374; C -0.839 -2.096 2.140; O -1.044 -3.127 2.834; C -1.891 -0.934 2.253; O -1.570 0.154 1.687; O -2.950 -1.145 2.873; O -1.307 1.843 -0.899; O 1.312 1.387 1.407; O 1.461 -0.268 -1.599; H -2.238 1.526 -0.826; H 2.274 1.167 1.316; H 1.761 0.630 -1.830; H 1.194 2.286 1.026; H -1.123 1.922 -1.867; O -1.716 -1.292 -1.185; H -1.393 -1.157 -2.109; H -2.515 -0.728 -1.094; O -3.491 -4.497 2.644; H -4.205 -3.853 2.759; H -2.672 -3.963 2.724; O -3.754 0.573 -0.742; H -4.459 0.743 -1.384; H -4.187 0.583 0.151; O -4.768 0.696 1.806; H -4.275 1.523 1.987; H -4.210 0.012 2.247; O -2.673 2.604 2.141; H -2.232 1.734 1.981; H -2.523 3.104 1.325; O 3.914 0.603 1.210; H 3.830 -0.172 0.591; H 4.476 1.239 0.743; O 1.881 2.600 -2.248; H 1.535 3.089 -1.466; H 2.607 3.138 -2.598; O -0.311 -0.772 -3.509; H 0.426 -0.639 -2.837; H -0.535 0.149 -3.745; O 0.565 3.612 -0.028; H -0.287 3.167 -0.247; H 0.350 4.524 0.216; O 0.693 -5.245 2.603; H 0.278 -5.944 3.130; H 0.077 -4.477 2.679; O -0.493 2.081 -3.507; H 0.415 2.338 -3.210; H -0.822 2.824 -4.033; O 3.433 -1.486 -0.438; H 4.117 -1.669 -1.098; H 2.675 -1.031 -0.946; O -1.775 -2.976 5.528; H -1.575 -2.988 4.566; H -2.708 -2.720 5.573"}], "run_times": ["a search by a learned potential (OrbMol-v2, with a cheap continuum), with single points by B3LYP-D4 in C-PCM water in PySCF (22 atoms): 395 s on 16 vCPUs (AMD EPYC).", "relaxation of the likeliest forms by B3LYP-D4 in C-PCM water, in PySCF, 5 runs (19 to 25 atoms): 220 to 1,330 s each on 8 vCPUs (AMD EPYC).", "a search by a learned potential (OrbMol-v2, with a cheap continuum), with single points and forces by B3LYP-D4 in C-PCM water in PySCF, 3 runs (22 to 25 atoms): 572 to 696 s each on 16 vCPUs (AMD EPYC).", "a search by a learned potential (OrbMol-v2, with a cheap continuum), with single points by B3LYP-D4 in C-PCM water in PySCF (3 atoms): 18 s on 8 vCPUs (AMD EPYC).", "relaxation of the likeliest forms by B3LYP-D4 in C-PCM water, in PySCF (3 atoms): 17 s on 4 vCPUs (AMD EPYC).", "vibrations by B3LYP-D4 in C-PCM water, in PySCF (3 atoms): 5 s on 4 vCPUs (AMD EPYC).", "def2-TZVPD single points in PySCF, in four functionals in SMD water, and in ωB97M-V also in C-PCM and a vacuum, 11 runs (3 to 22 atoms): 11 to 783 s each on 4 vCPUs (AMD EPYC, Intel Xeon).", "def2-TZVPD single points in PySCF, in four functionals in SMD water, and in ωB97M-V also in C-PCM and a vacuum (25 atoms): 525 s on 8 vCPUs (AMD EPYC).", "vibrations by B3LYP-D4 in C-PCM water, in PySCF, 7 runs (12 to 22 atoms): 153 to 775 s each on 16 vCPUs (AMD EPYC, Intel Xeon).", "a search of outer waters by a learned potential (OrbMol-v2, with a cheap continuum), 4 runs (51 to 58 atoms): 781 to 1,204 s each on 32 vCPUs (AMD EPYC, Intel Xeon).", "relaxation with outer waters by B3LYP-D4 in C-PCM water, in PySCF, 4 runs (51 to 58 atoms): 939 to 1,325 s each on 16 vCPUs (AMD EPYC, Intel Xeon).", "def2-TZVPD single points in PySCF, in three functionals in SMD water, 3 runs (54 to 58 atoms): 977 to 1,002 s each on 32 vCPUs (AMD EPYC, Intel Xeon).", "vibrations with outer waters by B3LYP-D4 in C-PCM water, in PySCF, 5 runs (54 to 55 atoms): 1,380 to 2,601 s each on 32 vCPUs (AMD EPYC).", "a search for forms with more bound waters by a learned potential (OrbMol-v2, with a cheap continuum), with single points by B3LYP-D4 in C-PCM water in PySCF (21 atoms): 143 s on 8 vCPUs (AMD EPYC).", "def2-TZVPD single points in PySCF, in three functionals in SMD water (51 atoms): 1,146 s on 16 vCPUs (AMD EPYC)."]}